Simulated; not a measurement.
{"film": "amorphous In–Zn oxide (In:Zn = 1:5)", "defect": "an oxygen vacancy", "method": "Plane-wave PAW DFT in VASP 6.6.1, with the potentials In_d, Ga_d_GW, Zn, O and H, at 450 eV, in a periodic amorphous cell of about 72 metal atoms, made self-consistent at the one k-point (¼, ¼, ¼). Each run begins with a rough one in PBEsol, which in a charged cell gives a BRMIX warning, as it starts from neutral atoms. Every run is a single point at a structure that r²SCAN relaxed in our DFT code, in a cell that a learned potential had quenched. A defect's structure is a minimum from a search about one site. It needn't be the lowest there, nor its charge the stable one. The cell has one defect for about 100 O, and a uniform background cancels any charge. Its O are matched to the perfect film's by the least movement, which also names any vacant site, and a distance from the defect is from the nearest of that site and its H. r²SCAN and LAK are meta-GGAs, and HSE06 is a screened hybrid. A shift is a core electron's binding energy, as XPS sees it, less its element's mean in the perfect cell. An initial-state shift has no hole, and is that of the depth of r²SCAN's 1s level, for the metals too. A shift with the hole comes from the cost in total energy of taking an electron from one atom's O 1s, In 3d, Ga 2p or Zn 2p shell and out of the cell, while the valence electrons relax, without spin, and the atoms and the other core electrons are held. That cost less the 1s level's depth is set against its mean over eight O, or two atoms of that metal, drawn at random from the perfect cell, and the difference is added to the initial-state shift. A defect's cell is aligned with the perfect one on the levels of the half of the atoms that lie furthest from the defect. The atoms described are any hydroxyl's O, the nearest metal to any H on metal and, where electrons are trapped, the nearby metal or pair of metals whose spheres gain most s electrons in r²SCAN. Beside an H, those must also match the metals that hold the electrons in our DFT code. If that leaves no O or no metal, the most changed one is added, which is that within 4 Å whose 1s level the defect moves most, up or down. In, Ga and Zn count as bonded to O within 2.65, 2.35 and 2.5 Å, and to H within 2.45, 2.2 and 2.25, and H to O within 1.3.", "film's_making": "The film is modelled by 6 cubic, periodic and stoichiometric cells of 150 atoms, with no surface and no hydrogen of their own. A learned potential cooled each from a melt, at 30 K/ps from 1,900 to 700 K, at no pressure. Most compositions were cooled more slowly, but those like this one then tend to crystallise. 2 more of this film's cells were dropped for beginning to crystallise. r²SCAN relaxed the cells to zero pressure, though a cube keeps a shear stress of about 1 GPa, and aged them: it put a vacancy (neutral, and +2) or a proton at each O, or a hydride beside each metal atom, relaxed, undid that and relaxed again, and kept any form that was over 0.04 eV lower with no O–O or metal–metal bond. A wider search can still find lower ones. A sputtered or ALD film isn't made so, and its structure may differ.", "known_errors": "An initial-state shift can have the wrong sign beside a defect: in our first 450 or so defects, r²SCAN's hole added 0.4 to 1.0 eV at a hydroxyl, and took 0.3 to 1.0 eV from a metal with trapped electrons, 0.2 ± 0.1 from a hydride's metal and 0.1 ± 0.2 from an O beside a vacancy. Beside a charged defect that was alone, with no free carriers, the shifts would be roughly 0.2 eV higher for each positive charge and lower for each negative one, which can be 100% of them, and that isn't added. The few drawn atoms leave the zero of the shifts with a hole unsure by about 0.04 eV, or 8% of a shift of 0.5 eV. In five defects' cells, a cutoff of 600 eV or four k-points moved r²SCAN's shifts by at most 0.01 eV, or 2% of their mean size. Between gases, such shifts were within about 5% of those of PySCF with all electrons, though each metal had only two or three gases. No larger cell was tried, and no second code has repeated a film.", "lab_check": "Against hydroxyls' measured O 1s shifts in eight crystalline hydroxides and oxyhydroxides, r²SCAN's were 14% (0.16 eV) off on average, mostly too small, which passes our bar of 25%. LAK's and HSE06's were 12% off. In amorphous InGaZnO₄, ZnGa₂O₄ and ZnAl₂O₄, seven separations of O 1s from a metal's line, less the same in that metal's own oxide, were 92% (0.23 eV) off in r²SCAN, which misses that bar, though the sources themselves scatter by 0.1 to 0.3 eV. The shifts of metal–metal bonds in GaSe and InSe had the right sign and were 33% too small, but are too few for a test. No shift at a vacancy or a hydride was checked.", "series": "XPS shifts: oxygen vacancies in amorphous In–Zn oxide (In:Zn = 1:5)", "cell": {"name": "cell 2, site 101", "atoms_with_no_defect": "In12 Zn60 O78", "side_Å": 12.24, "film's_density_g/cm³": 5.92}, "charge": "+2", "metals_about_the_vacant_site_in_the_perfect_film": "In3Zn2", "atoms_within_4_Å_of_the_defect_or_described_below,_by_their_numbers_in_this_cell,_xyz_in_Å": "the vacant site: 0.00 0.00 0.00; In 9: -0.23 -2.12 -1.31; In 11: -2.36 0.01 0.85; O 117: -1.42 1.89 0.91; Zn 51: 0.43 2.07 1.42; In 1: 0.65 -1.18 2.20; Zn 41: 0.92 1.92 -1.59; O 89: 0.25 -2.64 0.71; O 113: -2.15 -1.68 -0.46; O 119: 1.79 -1.66 -1.60; O 139: 1.73 2.41 -0.02; O 75: 0.98 0.78 2.77; O 133: -1.47 -0.85 2.58; O 73: -2.90 0.81 -1.20; O 87: 2.68 -1.29 1.57; O 121: 1.37 0.85 -3.05; Zn 35: 2.46 -2.51 0.07; Zn 24: -2.22 2.62 -0.96; O 86: -1.17 -1.42 -3.11; O 109: -0.64 2.92 -2.11; Zn 28: -2.93 -0.73 -2.39", "atoms": [{"line": "O 1s of atom 117", "is": "the most changed O within 4 Å", "neighbours_(and_how_many_O_each_metal_has)": "Zn at 1.93 Å (4 O), Zn at 2.00 Å (4 O), In at 2.10 Å (5 O), Zn at 2.16 Å (5 O)", "from_the_defect_Å": 2.53, "in_the_perfect_film": "Zn at 1.94 Å (4 O), Zn at 1.97 Å (5 O), Zn at 2.10 Å (5 O), In at 2.12 Å (6 O)", "moved_from_there_Å": 0.23, "initial-state_shift_in_r²SCAN_eV": 0.25, "of_which_the_change_from_the_perfect_film_eV": 0.53, "shift_with_the_hole_eV": {"r²SCAN": 0.25, "LAK": 0.26, "HSE06": 0.26}}, {"line": "Zn 2p of atom 41", "is": "the most changed metal within 4 Å", "neighbours": "O at 1.84, 1.87 and 1.92 Å; nearest metal Zn at 2.89 Å", "from_the_defect_Å": 2.66, "in_the_perfect_film": "O at 1.93, 1.94, 2.03 and 2.04 Å; nearest metal Zn at 2.67 Å", "moved_from_there_Å": 0.63, "initial-state_shift_in_r²SCAN_eV": 0.78, "of_which_the_change_from_the_perfect_film_eV": 0.98, "shift_with_the_hole_eV": {"r²SCAN": 0.62, "LAK": 0.56, "HSE06": 0.7}}], "other_atoms_within_4_Å": {"columns": "the atom (and its neighbours), its distance from the defect in Å, its initial-state shift in r²SCAN, and the change in that from the perfect film, in eV", "rows": ["In 9 (5 O, was 6 O) 2.51 -0.02 0.39", "In 11 (5 O, was 6 O) 2.51 0.29 0.48", "Zn 51 (4 O, was 5 O) 2.55 -0.26 0.24", "In 1 (5 O, was 6 O) 2.58 -0.34 0.42", "O 89 (In2Zn2) 2.74 0.04 0.38", "O 113 (In3Zn) 2.77 0.20 0.32", "O 119 (In2Zn, was In3Zn) 2.91 -0.26 -0.25", "O 139 (Zn4) 2.97 -0.01 0.50", "O 75 (In2Zn) 3.04 -0.19 0.37", "O 133 (In2Zn2) 3.09 0.53 0.40", "O 73 (InZn3) 3.25 -0.12 0.11", "O 87 (InZn3) 3.36 -0.27 0.12", "O 121 (InZn3) 3.46 0.59 0.45", "Zn 35 (5 O) 3.52 -0.69 -0.27", "Zn 24 (5 O) 3.57 -0.16 0.05", "O 86 (In2Zn2) 3.62 0.13 0.25", "O 109 (InZn3) 3.66 0.48 0.18", "Zn 28 (5 O) 3.85 0.18 0.04"]}, "initial-state_shifts_in_r²SCAN_of_the_cell's_77_O": {"mean_change_from_the_perfect_film_of_the_12_within_4_Å_eV": 0.28, "greatest_eV": {"here": 0.65, "at_the_same_sites_in_the_perfect_film": 0.79}, "number_over_+0.8_eV": {"here": 0, "at_the_same_sites_in_the_perfect_film": 0}}, "rough_addition_to_the_shifts_beside_the_defect_if_it_were_alone,_with_no_background_or_free_carriers,_as_a_point_charge_in_the_film's_calculated_static_permittivity_eV": 0.45, "mean_seconds_for_one_hole_on_16_vCPUs,_with_the_last_two_starting_from_r²SCAN's_orbitals": {"the start in PBEsol": 161, "r²SCAN": 244, "LAK": 397, "HSE06": 1627}, "run_times": ["r²SCAN ground state, with core levels and field gradients, in VASP, 2 runs (149 to 150 atoms): 361 to 463 s each on 16 vCPUs (Intel Xeon).", "single points with a core hole in r²SCAN, then LAK, then HSE06, in VASP, 2 runs (149 atoms): 2,268 to 2,593 s each on 16 vCPUs (AMD EPYC, Intel Xeon).", "LAK ground state, with core levels and field gradients, in VASP (149 atoms): 442 s on 16 vCPUs (AMD EPYC).", "HSE06 ground state, with core levels and field gradients, in VASP (149 atoms): 2,141 s on 16 vCPUs (Intel Xeon)."]}